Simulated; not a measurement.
{"formula": "Y2Ru5Zn5", "space_group": "Pmmm", "property": "relaxed structure and formation energy", "method": {"name": "r²SCAN", "program": "dft", "known_error": "On alloys and other crystals with few anions or none in our tests, it missed measured formation enthalpies by 0.05 eV per atom and volumes by 1.5% on average. Its competing phases and elements may have used any of our builds. Put on one zero, their energies agreed within 0.13 meV per atom in nine of ten, but about one magnetic run in fifty ended in another state."}, "notes": ["A learned potential took the relaxation's first steps, and DFT finished it. No distortion of lower symmetry was looked for, except any that an order of spins or orbitals brings, so the crystal may be unstable against one.", "The hull is built from a list of measured and predicted phases of these elements, in the same method. Most of those were relaxed by a learned potential and then loosely by DFT, which in a few left the potential's cell as it was.", "In our tests the cohesive energies of 22 transition metals missed by 0.4 eV per atom on average, and a compound carries its elements' errors in proportion.", "The states at the Fermi level are averaged over about 0.1 eV.", "A label such as Y1 counts that element's sites, in the structure's order.", "The formation energy is relative to hcp Y (ferromagnetic in r²SCAN, unlike the real metal; the moments lower that metal by about 40 meV per Y atom), hcp Ru and hcp Zn.", "Our list of phases has no other structure of this formula, so none was compared.", "The calculation leaves out spin–orbit coupling, which is strong on Ru, and can change or remove the moments, and with them the order and any gap.", "r²SCAN can give a metal moments that are too large, or that the real one lacks, and can choose the wrong order."], "caution": "Some of these results are doubtful; see the notes after them.", "structure": {"cell": {"a": 4.164, "b": 5.158, "c": 9.208}, "sites": [["Y", "1a", 0, 0, 0], ["Y", "1g", 0, 0.5, 0.5], ["Ru", "1d", 0.5, 0, 0.5], ["Ru", "4v", 0.5, 0.2563, 0.2511], ["Zn", "1f", 0.5, 0.5, 0], ["Zn", "2q", 0, 0, 0.3318], ["Zn", "2r", 0, 0.5, 0.1687]], "relaxed_in": "r²SCAN", "before_relaxation": {"source": "a calculated one from the Alexandria database", "space_group": "Pmmm", "cell": {"a": 4.209, "b": 5.185, "c": 9.304}, "sites": [["Y", "1a", 0, 0, 0], ["Y", "1g", 0, 0.5, 0.5], ["Ru", "1d", 0.5, 0, 0.5], ["Ru", "4v", 0.5, 0.2545, 0.2498], ["Zn", "1f", 0.5, 0.5, 0], ["Zn", "2q", 0, 0, 0.3338], ["Zn", "2r", 0, 0.5, 0.1695]]}}, "values": {"formation_energy_eV_per_atom": -0.196, "energy_above_hull_meV_per_atom": 73, "cohesive_energy_eV_per_atom": 4.12, "band_gap_eV": 0.0, "states_at_fermi_level_per_eV_per_atom": 0.64, "unenhanced_sommerfeld_coefficient_mJ_per_K2_per_mol_of_atoms": 1.51, "density_g_per_cm3": 8.48, "volume_Å3_per_atom": 16.48, "magnetic_order": "ferromagnetic", "kind_of_order_is_decided_in_this_method": false, "net_moment_μB_per_formula_unit": 1.34, "dimensions_of_bonding": 3, "is_polar": false, "nearest_neighbours_Å": {"Ru–Ru": 2.51, "Ru–Zn": 2.55, "Zn–Zn": 2.6, "Y–Zn": 3.01}, "neighbours": {"Y1": "10 Zn (4 at 3.01, 2 at 3.06 and 4 at 3.31 Å) and 8 Ru at 3.38 Å", "Y2": "6 Zn (4 at 3.01 and 2 at 3.05 Å) and 12 Ru (4 at 3.31 and 8 at 3.34 Å)", "Ru1": "4 Zn at 2.60 Å, 4 Ru at 2.65 Å and 4 Y at 3.31 Å [icosahedron]", "Ru2": "3 Ru (1 at 2.51, 1 at 2.64 and 1 at 2.65 Å), 5 Zn (2 at 2.55, 2 at 2.58 and 1 at 2.63 Å) and 4 Y (2 at 3.34 and 2 at 3.38 Å) [icosahedron]", "Zn1": "4 Zn at 2.60 Å, 4 Ru at 2.63 Å and 4 Y at 3.31 Å [distorted icosahedron]", "Zn2": "6 Ru (4 at 2.58 and 2 at 2.60 Å), 3 Zn (2 at 2.98 and 1 at 3.10 Å) and 3 Y (2 at 3.01 and 1 at 3.06 Å)", "Zn3": "4 Ru at 2.55 Å, 5 Zn (2 at 2.60, 2 at 2.98 and 1 at 3.11 Å) and 3 Y (2 at 3.01 and 1 at 3.05 Å)"}, "lowest_mixture_of_other_formulas": [{"formula": "Y2RuZn4", "space_group": "P4/nmm", "share_of_atoms": 0.438, "formation_energy_eV_per_atom": -0.427, "structure_is_by_analogy": true}, {"formula": "Ru", "share_of_atoms": 0.312}, {"formula": "YRuZn4", "space_group": "F-43m", "share_of_atoms": 0.25, "formation_energy_eV_per_atom": -0.33, "structure_is_from": "Alexandria"}], "energy_above_that_mixture_meV_per_atom": 73}, "notes_on_the_results": {"notes": ["The magnetic order is undecided, since the lowest states are too close to rank with confidence."]}, "run_times": {"relaxation_and_ground_state": ["The learned potential PET-MAD, first guess at the structure, which DFT may not use (12 atoms): 16 s on 4 vCPUs (Intel Xeon).", "r²SCAN single point, 9 runs (12 atoms): from 11 s (168 k-points, light settings) to 27 s (210 k-points, spin-polarised, light settings) on 4 vCPUs, summing to 3.4 min.", "r²SCAN single point, 12 runs (spin-polarised): from 16 s (24 atoms, 90 k-points, light settings) to 60 s (24 atoms, 240 k-points) on 16 vCPUs, summing to 5.8 min.", "r²SCAN relaxation, 4 runs (spin-polarised): from 35 s (12 atoms, 210 k-points, 5 steps) to 2.0 min (24 atoms, 240 k-points, 5 steps) on 16 vCPUs (Intel Xeon), summing to 5.2 min.", "r²SCAN single point with band energies (12 atoms, 480 k-points, bands at 210 k-points, spin-polarised): 57 s on 16 vCPUs (Intel Xeon).", "Together these used 3.4 vCPU-hours."]}}